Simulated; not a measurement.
{"formula": "BaLaBiNiO6", "space_group": "P1", "property": "surface energy and band edges", "of": {"face": "(0 0 1)", "terminations": ["half a plane of O, with BaLaO2 at 1.92 Å beneath it as cut", "half a plane of O, with BiNiO at 0.16 Å beneath it as cut"]}, "method": {"name": "r²SCAN+U (U = 2.4 eV on Ni) on a slab, with HSE06 for the band edges that are marked so", "program": "dft"}, "notes": ["The cut leaves half of one plane on each side, and a face that ends in a whole plane can have very different values.", "The slab's two sides differ, so its energy and stress are their means, and any pair of numbers is in the order of the terminations.", "With a U, the d or f electrons at a face may have several states, and no other was sought.", "The slab is bare and stoichiometric. A learned potential (PET-OMat) chose its cut and starting positions, from which r²SCAN+U relaxed it, with its middle held.", "The values leave out spin–orbit coupling.", "The remaining notes are on the crystal's structure and ground state.", "In our tests on oxides of divalent Mn or Ni, the gap in r²SCAN with a U was mostly too narrow, by up to 1.8 eV.", "r²SCAN+U can choose the wrong magnetic order, or give one to a crystal that really has none."], "caution": "Some of these results are doubtful; see the notes after them.", "values": {"mean_surface_energy_J_per_m2": null, "ionisation_energy_eV": null, "electron_affinity_eV": null}, "structure": {"cell": {"a": 5.783, "b": 5.785, "c": 5.802, "alpha": 119.53, "beta": 119.63, "gamma": 90.36}, "sites": [["Ba", "1a", 0, 0, 0], ["La", "1a", 0.4877, 0.5181, 0.0034], ["Bi", "1a", 0.7516, 0.2515, 0.5027], ["Ni", "1a", 0.2499, 0.7521, 0.5026], ["O", "1a", 0.0493, 0.4485, 0.4939], ["O", "1a", 0.0517, 0.5197, 0.0062], ["O", "1a", 0.4772, 0.9534, 0.9995], ["O", "1a", 0.4914, 0.0972, 0.5899], ["O", "1a", 0.5337, 0.5333, 0.4648], ["O", "1a", 0.9302, 0.9258, 0.462]], "relaxed_in": "r²SCAN+U (U = 2.4 eV on Ni)", "starting_structure": "a calculated one from the Alexandria database", "slab": {"atoms": 120, "thickness_A": 24.8, "surface_cell": {"a": 5.78, "b": 11.57, "gamma": 90.4}}}, "ground_state": {"method": "r²SCAN+U", "program": "dft", "energy_above_hull_meV_per_atom": 33, "magnetic_order": "antiferromagnetic"}, "notes_on_the_results": {"notes": ["The slab, or the cell that it's set against, may not have kept the crystal's state of spins and orbitals, since the slab has under a quarter of that cell's gap. So its figures are unreliable, and none is given as a value.", "The cut breaks 12.0 Ba–O (2.62 to 3.12 Å), 6.0 Bi–O (2.10 to 2.11 Å), 6.0 Ni–O (2.08 to 2.11 Å) and 3.0 La–O (2.49 Å) bonds per nm², besides 9.0 La–O (3.29 to 3.39 Å) contacts, for the two new faces together.", "The remaining notes are on the crystal's structure and ground state.", "The crystal's relaxation began in space group Cm with 10 atoms in the primitive cell, and didn't keep that symmetry."], "on_the_method": {"known_error": "None applies, since it gives no value."}}, "run_times": {"this_property": ["The learned potential PET-OMat, first guess at the structure, which DFT may not use (20 atoms): 8 s on 4 vCPUs (AMD EPYC).", "The learned potential PET-OMat, screening and relaxations of candidate slabs, 6 runs (at most 96 atoms): from 53 s (1 face) to 4.3 min (12 faces) on 16 vCPUs (AMD EPYC), summing to 11 min.", "r²SCAN+U single point, 29 runs (spin-polarised): from 11 s (20 atoms, 48 k-points) to 16 min (100 atoms, 49 k-points, cell with vacuum) on 16 vCPUs, summing to 1.9 h.", "r²SCAN+U single point, 9 runs (spin-polarised, cell with vacuum): from 7.0 min (120 atoms, 50 k-points) to 31 min (100 atoms, 60 k-points) on 32 vCPUs, summing to 3.0 h.", "r²SCAN+U relaxation in a fixed cell, 6 runs (spin-polarised, cell with vacuum): from 1.8 min (60 atoms, 6 k-points, 7 steps) to 25 min (80 atoms, 28 k-points, 5 steps) on 16 vCPUs (Intel Xeon), summing to 57 min.", "r²SCAN+U relaxation in a fixed cell, 2 runs (28 k-points, spin-polarised, cell with vacuum): 15 min (100 atoms, 4 steps) and 17 min (120 atoms, 7 steps) on 32 vCPUs (Intel Xeon).", "r²SCAN+U single point with band energies (100 atoms, 60 k-points, bands at 22 k-points, spin-polarised, cell with vacuum): 45 min on 32 vCPUs (Intel Xeon).", "r²SCAN+U single point with band energies (20 atoms, 24 k-points, bands at 1 k-point, spin-polarised): 41 s on 4 vCPUs (Intel Xeon).", "r²SCAN+U single point with band energies (100 atoms, 15 k-points, bands at 22 k-points, spin-polarised, cell with vacuum): 16 min on 16 vCPUs (Intel Xeon).", "HSE06 single point with band energies (20 atoms, 24 k-points, bands at 1 k-point, spin-polarised): 54 s on 16 vCPUs (Intel Xeon).", "HSE06 single point (60 atoms, 8 k-points, spin-polarised, cell with vacuum): 8.8 min on 16 vCPUs (AMD EPYC).", "HSE06 single point (80 atoms, 8 k-points, spin-polarised, cell with vacuum): 19 min on 32 vCPUs (Intel Xeon).", "Together these used 201 vCPU-hours.", "These runs were for 8 cuts of its faces together."]}}